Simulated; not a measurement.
{"formula": "HoNiSb", "space_group": "F-43m", "property": "the gap and the moments in a hybrid functional", "method": {"name": "a hybrid functional, starting from the crystal as relaxed in r²SCAN", "program": "dft", "settings": {"hybrid": "r2SCAN0"}, "run_in": "r²SCAN0", "as_run": ["The DFT code calculated the crystal as relaxed in r²SCAN, with no atom moved, in r²SCAN0, which has 25% exact exchange at every range, with the rest of exchange and correlation from r²SCAN."], "in_general": "Bands and any moments are made self-consistent in the hybrid from the ground state's magnetic order, with atoms held and without spin–orbit coupling. The less a crystal screens, the more exact exchange it needs. In our tests against 125 nonmagnetic solids' measured gaps, HSE06 was mostly nearer where PBE0 gave under 5 eV, which averaged 0.5 too wide. PBE0 was nearer above. Beyond 6.5 eV both fell short. The DFT code gives the levels and the moments, and our own scripts find the band edges among them.", "caveats": ["The 4f electrons of Ho are held in the core, so these bands lack their levels, some of which may really lie inside a gap.", "Our PAW files hold the 4f electrons of Ho in the core, as those of a trivalent ion, so its 4f moments and levels are left out unless a method treats that shell by name."]}, "notes": ["The DFT code calculated the crystal as relaxed in r²SCAN, with no atom moved, in r²SCAN0, which has 25% exact exchange at every range, with the rest of exchange and correlation from r²SCAN.", "The 4f electrons of Ho are held in the core, so these bands lack their levels, some of which may really lie inside a gap."], "structure": {"cell": {"a": 6.286}, "sites": [["Ho", "4a", 0, 0, 0], ["Ni", "4c", 0.25, 0.25, 0.25], ["Sb", "4b", 0.5, 0.5, 0.5]], "relaxed_in": "r²SCAN", "starting_structure": "a measured one from the Crystallography Open Database"}, "values": {"band_gap_by_r²SCAN0_in_eV": 1.1}, "notes_on_the_results": {"notes": ["Band gap (r²SCAN0): 1.10 eV, indirect, from Γ to X. The least direct gap is 2.18 eV, at a point near k = (0.17, 0.06, 0). r²SCAN's own gap is 0.40 eV, and its least direct gap is 1.32 eV. Here k is in the reciprocal axes of the conventional cell."]}, "run_times": {"this_calculation": ["r²SCAN0 single point (3 atoms, 6×6×6 k-mesh): 18 s on 16 vCPUs (AMD EPYC).", "r²SCAN0 single point with band energies (3 atoms, 6×6×6 k-mesh, bands at 1 k-point): 13 s on 16 vCPUs (AMD EPYC).", "Together these used 8.3 vCPU-minutes."]}}